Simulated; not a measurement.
{"formula": "SrCaSi", "space_group": "F-43m", "property": "effective masses", "method": {"name": "r²SCAN without spin–orbit coupling or phonons, as the bare bands' conductivity masses, averaged over each edge's carriers at 300 K", "program": "The DFT code and BoltzTraP2 26.3.1", "known_error": "In our tests against HSE06 with spin–orbit coupling, r²SCAN's mean masses were 8% off for the electrons of 12 semiconductors and 13% off for the holes of nine, which were mostly too light."}, "notes": ["The distance to the next band is the least at one k-point, among the states within 0.1 eV of the edge.", "Spin–orbit coupling splits a degenerate valence top, and in our tests on nine cubic crystals made the holes' density-of-states mass 1.8 times lighter."], "structure": {"cell": {"a": 7.401}, "sites": [["Sr", "4a", 0, 0, 0], ["Ca", "4b", 0.5, 0.5, 0.5], ["Si", "4c", 0.25, 0.25, 0.25]], "relaxed_in": "r²SCAN", "starting_structure": "a calculated one from the Open Quantum Materials Database"}, "values": {"electron_mass_mₑ": 0.6, "electron_density_of_states_mass_mₑ": 1.2, "effective_density_of_conduction_states_at_300_K_per_cm3": 3.2e+19, "conduction_bottom_at": "X", "distance_to_the_next_conduction_band_eV": 1.31, "hole_mass_mₑ": 1.6, "hole_density_of_states_mass_mₑ": 7.0, "effective_density_of_valence_states_at_300_K_per_cm3": 4.7e+20, "valence_top_at": "X", "distance_to_the_next_valence_band_eV": 0.0}, "ground_state": {"method": "r²SCAN", "program": "dft", "energy_above_hull_meV_per_atom": 62, "magnetic_order": "none"}, "notes_on_the_results": {"notes": ["Two bands meet at the valence top, to within 5 meV.", "The remaining notes are on the crystal's structure and ground state.", "The crystal lies 62 meV per atom above another structure of this formula, a measured one (COD 1528697) in space group Pnma.", "At its size, the gap in r²SCAN is typically 20 to 40% too narrow, by our tests, and can be under half the real one."]}, "run_times": {"this_property": ["r²SCAN single point with band energies, 6 runs (3 atoms, 6×6×6 k-mesh): from 6 s (bands at 29 k-points) to 14 s (bands at 320 k-points) on 4 vCPUs (Intel Xeon), summing to 60 s.", "BoltzTraP2, band interpolation and Boltzmann transport (3 atoms, 3 bands, 364 irreducible k-points): 17 s on 4 vCPUs (AMD EPYC).", "Together these used 5.1 vCPU-minutes."]}}